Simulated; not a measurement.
{"formula": "Ba2AcRhO6", "space_group": "C2/m", "property": "magnetic ordering temperature, exchange couplings and magnons", "method": {"name": "r²SCAN linear response, with a classical Monte Carlo", "program": "The DFT code and UppASD 6.0.2"}, "notes": ["These values belong to the calculated collinear order, which may well not be the real one, and another order would have others.", "The spins are turned slightly, with all the electrons free to relax, and the energy is mapped on E = −Σ J e·e over pairs of unit vectors, so a positive J favours parallel spins.", "The Curie–Weiss temperature is much rougher than an ordering temperature, and can have the wrong sign where couplings compete.", "A coupling's neighbours are the number of such pairs that an atom of its first site has, on average.", "An element's sites are numbered as they come in the structure.", "The values leave out spin–orbit coupling.", "The remaining notes are on the crystal's structure and ground state.", "Without a U, r²SCAN can turn an insulating oxide or halide with moments into a metal.", "The magnetic orders were compared without spin–orbit coupling, which is strong on Rh, and can change which is lowest.", "r²SCAN can give a metal moments that are too large, or that the real one lacks, and can choose the wrong order."], "caution": "Some of these results are doubtful; see the notes after them.", "structure": {"cell": {"a": 10.472, "b": 6.072, "c": 6.213, "beta": 124.91}, "sites": [["Ba", "4i", 0.2564, 0, 0.7654], ["Rh", "2a", 0, 0, 0], ["Ac", "2d", 0, 0.5, 0.5], ["O", "4i", 0.2191, 0, 0.2861], ["O", "8j", 0.0378, 0.2301, 0.8167]], "relaxed_in": "r²SCAN", "starting_structure": "a calculated one from the Alexandria database"}, "values": {"curie_temperature_K": 136, "mean_field_temperature_K": 171, "curie_weiss_temperature_K": 171, "model_keeps_the_order": true, "magnon_bandwidth_meV": 61, "spin_wave_stiffness_meV_Å2": 274, "exchange_stiffness_pJ_per_m": 1.4, "mean_spins_with_what_they_induce_μB": {"Rh": 2.0}, "chief_couplings": [{"pair": "Rh–Rh", "distance_Å": 6.05, "neighbours": 4, "J_meV": 3.53}, {"pair": "Rh–Rh", "distance_Å": 6.07, "neighbours": 2, "J_meV": 5.09}, {"pair": "Rh–Rh", "distance_Å": 6.16, "neighbours": 4, "J_meV": 3.05}, {"pair": "Rh–Rh", "distance_Å": 6.21, "neighbours": 2, "J_meV": 2.88}, {"pair": "Rh–Rh", "distance_Å": 8.59, "neighbours": 2, "J_meV": 0.81}, {"pair": "Rh–Rh", "distance_Å": 8.69, "neighbours": 4, "J_meV": 0.42}]}, "ground_state": {"method": "r²SCAN", "program": "dft", "energy_above_hull_meV_per_atom": 31, "magnetic_order": "ferromagnetic"}, "notes_on_the_results": {"notes": ["An oxide or a halide without a gap is often a false metal, whose couplings can be far from the real crystal's.", "In this calculation it is a metal. The moments on O1 (0.18 μB) and O2 (0.10 μB) count as induced, and not as spins. Induced moments are by Hirshfeld's partitioning.", "All of one atom's couplings add up to: Rh +44.3 meV. The model fades them out between 12 and 24 Å, and each sum is of the faded ones, though the chief couplings are given whole.", "In the model this order is stable against every small turn, so no spiral, canting or other order lies lower.", "The magnons are from linear spin-wave theory without anisotropy. Their stiffness is the geometric mean of three principal values that run from 240 to 320 meV Å². The higher magnons would be broadened by the electrons' spin flips.", "The response is on a k-mesh of 512 points, with a smearing of 0.1 eV.", "A metal's distant couplings converge slowly. In our test on 142 metals of up to 16 atoms, by the force theorem, a k-mesh 1.5 times as fine, with the couplings faded out by 36 Å, changed the mean-field temperature by a median 1%. It changed those stiffnesses and magnon speeds that we would give as values by a median 3%, and one in ten by over 14%, and it reversed the order's stability against small turns in 9 of the metals."]}, "run_times": {"this_property": ["r²SCAN single point (10 atoms, 105 k-points, spin-polarised, light settings): 50 s on 4 vCPUs (Intel Xeon).", "r²SCAN single point with exchange couplings (10 atoms, 8×8×8 k-mesh, spin-polarised): 3.4 min on 8 vCPUs (Intel Xeon).", "UppASD, classical Heisenberg Monte Carlo temperature scan with the model's ground state and spin waves (1 spin and 180 couplings per cell, supercells of some thousands of spins): 1.8 min on 2 vCPUs (Intel Xeon).", "Together these used 34 vCPU-minutes."]}}